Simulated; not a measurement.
{"guest": "Ru", "face": "Nb(110)", "about": "Ru in place of Nb, from the face inwards. That bears on whether it gathers at the face of a growing film of Nb, or is buried in it.", "method": "Plane-wave PAW DFT in VASP 6.6.1, with its usual datasets at 450 eV. rev-vdW-DF2 made the structures, from the proposals of the learned potential PET-MAD. RPBE, BEEF-vdW and r²SCAN+rVV10 are single points on those, with all lengths scaled to each one's own lattice. The face is an ideal one, in a small cell with no other defect, and energies are electronic unless they say otherwise. The slab is Nb48, 11.6 Å thick with its lowest 16 atoms held, in a cell of 0.61 nm² by 25.1 Å. Its k-mesh is 3×3 for structures and 4×4 shifted for energies, which are extrapolated from a Gaussian smearing of 0.2 eV, and have a dipole correction. The slab's runs have no spin, and each state was tested for a magnet from one start in rev-vdW-DF2. Against rev-vdW-DF2's, lengths are +1.2% in RPBE, +0.8% in BEEF-vdW, +0.1% in r²SCAN+rVV10. The guest is counted from solid Ru, and the atom that it replaces from solid Nb.", "search": "One Nb atom was replaced in each of 3 of its planes. At each site, PET-MAD relaxed 32 starts up to 1.5 Å off the site, and DFT the lowest one or two that stayed within 2.4 Å of it and left the other atoms on theirs. Any structure in which whole planes of the film had slid was set aside, even if lower, since these values are for the unfaulted film. The guest may be lower between the atoms, on top of the face, or where a neighbour has filled the site, none of which is sought here, and nor is any barrier.", "known_errors": ["Our check against measurements, mostly quoted ones, had only lone atoms in pure metals, with no halogen and only two on a lattice site. It added the interstitials' zero-point energies. For the deepest H's energy against the enthalpy of solution in the bulk, in 14 cases (H), rev-vdW-DF2 was off by a mean 0.11 eV (24% of their mean size), and by 21% in the changes between them, which met our mark. The first figure is 42% in RPBE, 52% in BEEF-vdW and 23% in r²SCAN+rVV10. For the face's state against the deepest, beside the enthalpy of segregation, in 15 cases (C, S, Si and H), rev-vdW-DF2 was off by a mean 0.29 eV (23% of their mean size), and by 56% in the changes between them, which missed our mark. The first figure is 25% in RPBE, 25% in BEEF-vdW and 30% in r²SCAN+rVV10. Those on a lattice site were off by 0.70 eV (50%) and 0.75 eV (79%), against measurements that we had marked beforehand as weak.", "In random samples, the differences between a case's states and tops moved by a mean 0.01 eV (1% of their mean size) and at most 0.10 eV, in 174 cases, with two more k-points each way in rev-vdW-DF2. Lone atoms' formation energies then moved by a mean 0.01 eV (1% of their mean size) and at most 0.14 eV, in 171 cases. The Bader charges' grid wasn't tested.", "Our DFT code, a second code with its own datasets, differed on the energies between states and tops by a mean 0.02 eV (1% of their mean size) and at most 0.14 eV, in 122 cases, and in r²SCAN+rVV10 by a mean 0.02 eV (1% of their mean size) and at most 0.15 eV, in 122 cases. It didn't repeat the formation energies.", "On lattice sites, a larger slab moved those differences in rev-vdW-DF2 by a mean 0.11 eV (13% of their mean size) and at most 0.53 eV, in 18 cases, and the formation energies by a mean 0.09 eV (5% of their mean size) and at most 0.59 eV, in 20 cases.", "Between the atoms, a larger slab moved those differences in rev-vdW-DF2 by a mean 0.08 eV (4% of their mean size) and at most 0.37 eV, in 9 cases, and the formation energies by a mean 0.05 eV (4% of their mean size) and at most 0.20 eV, in 9 cases.", "With three times the starts, on the same potential, 1 of 119 states and 1 of 15 tops were new or over 0.05 eV lower."], "sites": [{"site_under_the_outermost_atoms_Å": 0.0, "the_guest_lies": "in the site", "formation_energy_eV": {"rev-vdW-DF2": -0.65, "RPBE": -0.74, "BEEF-vdW": -0.75, "r²SCAN+rVV10": -0.75, "range": "0.10 eV, 14% of their mean size", "signs": "agree"}, "energy_over_that_at_4.6_Å_eV": {"rev-vdW-DF2": 0.41, "RPBE": 0.31, "BEEF-vdW": 0.31, "r²SCAN+rVV10": 0.46, "range": "0.15 eV, 40% of their mean size", "signs": "agree"}, "in_rev-vdW-DF2": {"move_off_the_site_Å": 0.23, "height_over_the_clean_face's_outermost_atoms_Å": -0.23, "nearest_neighbours_Å": {"Nb": [2.58, 2.58, 2.82, 2.82, 2.82, 2.82, 3.11, 3.11]}, "bader_charge_e": -1.12, "largest_move_of_a_film_atom_Å": 0.05, "it_and_its_neighbours_Å": "Ru 0.00 0.00 -0.23; Nb 1.33 -0.94 -2.23; Nb -1.33 0.94 -2.23; Nb -2.64 -0.95 -0.01; Nb 0.02 2.81 -0.01; Nb -0.01 -2.81 -0.01; Nb 2.65 0.95 -0.01; Nb -1.37 -1.93 -2.25; Nb 1.37 1.93 -2.25"}}, {"site_under_the_outermost_atoms_Å": 2.2, "the_guest_lies": "in the site", "formation_energy_eV": {"rev-vdW-DF2": -0.69, "RPBE": -0.71, "BEEF-vdW": -0.7, "r²SCAN+rVV10": -0.83, "range": "0.14 eV, 19% of their mean size", "signs": "agree"}, "energy_over_that_at_4.6_Å_eV": {"rev-vdW-DF2": 0.37, "RPBE": 0.35, "BEEF-vdW": 0.37, "r²SCAN+rVV10": 0.38, "range": "0.03 eV, 8% of their mean size", "signs": "agree"}, "in_rev-vdW-DF2": {"move_off_the_site_Å": 0.03, "height_over_the_clean_face's_outermost_atoms_Å": -2.27, "nearest_neighbours_Å": {"Nb": [2.71, 2.71, 2.81, 2.81, 2.81, 2.81, 2.81, 2.82, 3.22, 3.22, 3.28, 3.28, 3.28, 3.28]}, "bader_charge_e": -1.19, "largest_move_of_a_film_atom_Å": 0.1, "it_and_its_neighbours_Å": "Ru 0.00 0.00 -2.27; Nb 1.30 -0.92 -0.09; Nb -1.30 0.92 -0.09; Nb 1.33 -0.94 -4.56; Nb -1.33 0.94 -4.56; Nb 2.65 0.93 -2.27; Nb -0.01 2.81 -2.27; Nb 0.00 -2.81 -2.27; Nb -2.66 -0.93 -2.27; Nb 1.33 1.89 -0.03; Nb -1.33 -1.89 -0.03; Nb 1.34 1.90 -4.59; Nb -1.34 -1.90 -4.58; Nb 2.68 -1.90 -2.28; Nb -2.68 1.90 -2.28"}}, {"site_under_the_outermost_atoms_Å": 4.6, "the_guest_lies": "in the site", "formation_energy_eV": {"rev-vdW-DF2": -1.07, "RPBE": -1.06, "BEEF-vdW": -1.07, "r²SCAN+rVV10": -1.21, "range": "0.15 eV, 14% of their mean size", "signs": "agree"}, "in_rev-vdW-DF2": {"move_off_the_site_Å": 0.04, "height_over_the_clean_face's_outermost_atoms_Å": -4.62, "nearest_neighbours_Å": {"Nb": [2.77, 2.77, 2.8, 2.8, 2.8, 2.8, 2.81, 2.81, 3.27, 3.27, 3.28, 3.29, 3.29, 3.29]}, "bader_charge_e": -1.25, "largest_move_of_a_film_atom_Å": 0.09, "it_and_its_neighbours_Å": "Ru 0.00 0.00 -4.62; Nb 1.31 -0.93 -6.87; Nb -1.32 0.93 -6.87; Nb -1.32 0.93 -2.33; Nb 2.65 0.92 -4.61; Nb 0.01 -2.80 -4.61; Nb 1.32 -0.94 -2.33; Nb -0.01 2.81 -4.61; Nb -2.65 -0.92 -4.61; Nb -1.35 -1.90 -6.91; Nb 1.35 1.91 -6.91; Nb 1.34 1.90 -2.30; Nb -1.34 -1.90 -2.30; Nb 2.69 -1.90 -4.61; Nb -2.69 1.90 -4.61"}}], "run_times": ["rev-vdW-DF2 single points on a crystal at several volumes in VASP, 2 runs (1 to 2 atoms): 370 to 382 s each on 16 vCPUs (AMD EPYC).", "RPBE single points on a crystal at several volumes in VASP, 2 runs (1 to 2 atoms): 25 to 45 s each on 16 vCPUs (AMD EPYC, Intel Xeon).", "BEEF-vdW single points on a crystal at several volumes in VASP, 2 runs (1 to 2 atoms): 380 to 384 s each on 16 vCPUs (AMD EPYC).", "r²SCAN+rVV10 single points on a crystal at several volumes in VASP, 2 runs (1 to 2 atoms): 96 to 132 s each on 16 vCPUs (AMD EPYC).", "a search with the learned potential PET-MAD, 4 runs (48 atoms): 32 to 98 s each on 16 vCPUs (AMD EPYC, Intel Xeon).", "rev-vdW-DF2 relaxation of a slab in VASP, with the learned potential PET-MAD choosing the steps, 5 runs (48 atoms): 1,000 to 2,267 s each on 16 vCPUs (AMD EPYC, Intel Xeon).", "rev-vdW-DF2 single point on a slab in VASP, with Bader's charges by critic2, 4 runs (48 atoms): 774 to 1,199 s each on 16 vCPUs (AMD EPYC).", "RPBE, BEEF-vdW and r²SCAN+rVV10 single points on a slab in VASP, 4 runs (48 atoms): 2,500 to 5,871 s each on 16 vCPUs (AMD EPYC).", "rev-vdW-DF2 test for spin in VASP, 4 runs (48 atoms): 1,620 to 2,355 s each on 16 vCPUs (AMD EPYC)."]}